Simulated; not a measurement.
{"step": "Ru(C2H5)Cp(CO)2* → Ru(C2H5)(CO)2* + (Cp)*", "covered_by": "C2H5*, 7 in the cell, or 4.1 a nm²", "abbreviations": {"Cp": "cyclopentadienyl, C5H5"}, "face": "Ru(10-15)", "about": "Part of a network of reactions for the thermal atomic layer deposition of Ru on itself. The slab was cut from the crystal at rev-vdW-DF2's lattice (a = 2.711, c = 4.276 Å), and is 7.2 Å thick, with its lowest 50% of atoms held. It has narrow (0001) terraces, between steps of both close-packed sorts. In rev-vdW-DF2's tests of this slab with Cl, CO and an adatom, a finer k-mesh than the energies' moved an energy of adsorption by up to 0.01 eV (0.6%), a wider cell (where the site was the same) by 0.01 eV (0.6%), and more held layers by 0.13 eV (7.0%), where the percentages are of those energies' mean size.", "method": "Plane-wave PAW DFT in our DFT code. rev-vdW-DF2 made the structures and vibrations, from starts that learned potentials proposed, and r²SCAN+rVV10, optB88-vdW and RPBE are single points on those structures. optB88-vdW is close kin to rev-vdW-DF2, so their agreement shows little. RPBE has no dispersion, so it binds large fragments too weakly, to the slab and to each other. A star marks what is adsorbed. Energies are electronic, with no zero-point energy unless they say so. PET-MAD ran with D3 dispersion. The slab is Ru100, with its lowest 50 atoms held, in a cell of 1.69 nm² by 25 Å, with a dipole correction. Its k-mesh is 2×2 shifted for structures and 2×2 shifted for energies, which are extrapolated from a Gaussian smearing of 0.2 eV. Each energy had a search for lower electronic states. rev-vdW-DF2's also tested for a magnet, and the other methods have spin only where it found one. In a bond or a structure the slab's atoms are marked (s) and the layer's (l), and z is from the slab's highest atom under the layer alone. Atoms count as bonded within 1.22 times the sum of their covalent radii plus 0.1 Å, and hollows of different stacking aren't told apart. Wavenumbers are with the slab held still, so by the reduced mass the stretch of a bond to one of its atoms is too low, by up to about half where that atom is much the lighter. The layer is held still too, so the stretch of a heavy atom's bond to one of its light atoms can be several times too low. The layer's copies are spectators, and whatever the equation names is added to them. Every structure has that same count, which stay whole on the slab but are arranged anew, and its energy is taken against the layer alone, as its own search arranged it, which needn't be the lowest way. What is added can squeeze the spectators into the rest of a small cell, which can cost more than on a wide face at this coverage. Only a metal atom that is added, bare or in a complex, may bond to spectators, and not if one of its ligands is their like. Any other bond to one counts as another species, and so as another step. Whether such a layer would form, or last at a process's temperature, isn't tested here. Each reactant and product is at its lowest found, in a cell of its own with the whole layer. But Ru(C2H5)Cp(CO)2* was sought by landing the free molecule, so a lower form may lie behind a barrier. A path may pass through such a form, and the values still count from the given one.", "the_layer_alone_in_rev-vdW-DF2": {"copies_by_their_bonds": {"C to 2 Ru; H to 1 Ru": 5, "C to 1 Ru": 2}}, "search": "The learned potential PET-MAD began 64 scans, tried tops in 224 further arrangements of the spectators, and refined the lowest. Another search began from a low pose of Ru(C2H5)Cp(CO)2* that DFT had relaxed. DFT tried only the lowest few paths, and a lower one may exist. Moves between sites, of the spectators too, are taken to be faster than the step.", "known_errors": ["Against 15 barriers of small molecules on Ru, Rh, Ir and NiAl, derived from measurements (three are those of functionals that match molecular beams, one of them RPBE), the mean absolute error was 0.41 eV (46% of the mean size) in rev-vdW-DF2, 0.50 (55%) in r²SCAN+rVV10, 0.35 (39%) in optB88-vdW and 0.16 (18%) in RPBE. On average rev-vdW-DF2 put the 7 from the gas 0.56 eV (77%) too low, the 5 splittings on the surface 0.29 eV (31%) too low and the 3 recombinations 0.28 eV (22%) too high. In rev-vdW-DF2, 29 differences between them of over 0.2 eV (0.87 on average) were 58% off, and 86% had the right sign. So rev-vdW-DF2 missed our pass mark (0.2 eV and 25%, with differences under 50% off and 85% right in sign). RPBE met it. Trends between faces are barely tested. No measured case had a halogen, a precursor or a large ligand, or was on Mo or a silicide.", "In all 26 whole reactions that were checked against tabulated enthalpies (of metal halides, carbonyls and RuO₄), all four methods put the way from the gaseous precursor to the film too far uphill, by a mean 1.6 to 1.9 eV a molecule (47% to 57% of the mean size). Their spread doesn't show this error, and how it's shared among the steps is unknown.", "That check is of clean faces. Among spectators only two values were checked, water's binding among O on Ru and CO's barrier to burning among O on Rh (with 0.44 of a layer, against the measured 0.5), and the mean absolute error was 0.18 eV (20% of the mean size) in rev-vdW-DF2, 0.33 (37%) in r²SCAN+rVV10, 0.18 (21%) in optB88-vdW and 0.27 (30%) in RPBE. These are too few for a pass.", "A lower arrangement may exist. A fragment that is no step's reactant has seldom had such a start.", "Of 161 random states and tops on covered faces, a search twice as long from another seed found one lower by over 0.1 eV for 29 (18%), by 1.12 eV at most, and only a higher one for 25. It found one for 1 of the 2 that had none.", "In 14 random cases with no spin in the narrower cells, VASP's r²SCAN+rVV10 gave the saddles' heights over their two ends within 0.008 eV of this program's on average (1.0% of their mean size), and 0.04 eV at worst."], "outcome": "The top is a saddle that was converged on DFT's forces, with a negative curvature along its mode. DFT relaxations from its two sides gave the structures before and after it. Those could stop at 0.05 eV/Å, so either may be a shelf and no true minimum. It's the highest point of a path of several stages, not all of which DFT followed. The reactants are still whole on both sides of this saddle, so it only changes how they're bound. A further search went on from there towards the products, and its top lies 0.05 eV lower in rev-vdW-DF2.", "top_above_the_reactants_eV": {"covered": {"rev-vdW-DF2": 1.09, "r²SCAN+rVV10": 1.21, "optB88-vdW": 0.95, "RPBE": 1.46, "range": "0.51 eV, 43% of their mean size (0.26 eV without RPBE)"}}, "top_above_the_free_molecule_eV": {"covered": {"rev-vdW-DF2": -0.93, "r²SCAN+rVV10": -1.29, "optB88-vdW": -0.97, "RPBE": 2.51, "range": "3.80 eV, 267% of their mean size (0.36 eV without RPBE)", "signs": "differ, but only by RPBE's"}}, "rates": {"about": "By transition-state theory, at kT/h over the highest in free energy of the top and the two sides, with no tunnelling, diffusion or count of equivalent paths. Where two fragments meet, a constant is per site, and is to be multiplied by both coverages. The adsorbate's atoms vibrate harmonically on a rigid slab, with imaginary modes and those under 50 cm⁻¹ raised to that, which understates the entropy of what is loosely bound. They leave out the layer's own vibrations and the entropy of its arrangements. The products apart have no energy here, so no rise to them is counted.", "°C": [200, 300, 400], "forward": {"rev-vdW-DF2_zero_point_change_to_the_top_eV": -0.06, "rev-vdW-DF2_prefactor_over_the_top_at_300_°C_per_s": "1.6e+13", "log10_rate_constant_per_s": {"rev-vdW-DF2": [2.2, 4.2, 5.6], "r²SCAN+rVV10": [0.9, 3.2, 4.7], "optB88-vdW": [3.7, 5.4, 6.6], "RPBE": [-1.7, 0.9, 2.8], "range": [5.4, 4.5, 3.8], "range_without_RPBE": [2.8, 2.2, 1.9]}}, "from_the_gas": {"about": "Of an ideal gas that is trapped at every collision, and then either leaves or takes this step, on 15 sites a nm². It assumes a free way to where the path begins, which may be a ready hole in the layer, so the real chance may be orders of magnitude lower.", "collisions_per_site_and_s_at_10_Pa": [5100.0, 4600.0, 4300.0], "log10_chance_per_collision_if_the_way_in_is_free": {"rev-vdW-DF2": [0.0, 0.0, 0.0], "r²SCAN+rVV10": [0.0, 0.0, 0.0], "optB88-vdW": [0.0, 0.0, 0.0], "RPBE": [-32.5, -27.9, -24.7], "range": [32.5, 27.9, 24.7], "range_without_RPBE": [0.0, 0.0, 0.0]}}}, "in_rev-vdW-DF2": {"apart": {"Ru(C2H5)Cp(CO)2*": "Ru to 2 Ru; C to 1 Ru (×2); H to 1 Ru; C to 3 Ru; O to 1 Ru (×2)"}, "along_the_path": {"before": {"eV_against_the_top_on_the_structures_mesh": -0.13, "parting_Ru1–C15_Å": 2.28, "bonded": "Ru to 3 Ru; C to 2 Ru; C to 1 Ru (×3); O to 1 Ru"}, "top": {"eV_against_the_top_on_the_structures_mesh": 0.0, "parting_Ru1–C15_Å": 2.17, "bonded": "Ru to 3 Ru; C to 2 Ru (×2); C to 1 Ru (×2); O to 1 Ru"}, "after": {"eV_against_the_top_on_the_structures_mesh": -0.05, "parting_Ru1–C15_Å": 2.18, "bonded": "Ru to 4 Ru; C to 2 Ru (×2); C to 1 Ru; O to 1 Ru (×2); C to 3 Ru"}}, "at_the_top": {"bonds_to_the_slab_Å": {"Ru1–Ru(s)": [2.57, 2.6, 2.92], "C9–Ru(s)": [2.14, 2.42], "C17–Ru(s)": [2.51], "C19–Ru(s)": [2.03, 2.49], "O20–Ru(s)": [2.24], "C21–Ru(s)": [2.1]}, "own_bonds_Å": {"Ru1–C2": 2.17, "C2–C5": 1.52, "C9–C11": 1.46, "C11–C13": 1.39, "Ru1–C15": 2.17, "C13–C15": 1.46, "C9–C17": 1.46, "C15–C17": 1.46, "Ru1–C19": 1.95, "C19–O20": 1.24, "Ru1–C21": 2.03, "C21–O22": 1.23}, "bader_charge_e": -1.18, "bader_charges_e": {"Ru1": 0.62, "C2": -0.14, "C5": 0.03, "C9": -0.21, "C11": -0.08, "C13": -0.04, "C15": -0.14, "C17": -0.14, "C19": 0.49, "O20": -1.11, "C21": 0.48, "O22": -1.12}, "work_function_eV": {"the_layer_alone": 4.06, "with_it": 4.2}, "wavenumbers_cm-1": "50 68 81 91 102 113 114 138 143 163 169 197 229 233 242 268 273 291 325 335 387 413 438 458 512 583 605 617 715 753 782 797 833 855 880 893 935 941 985 1005 1009 1058 1067 1125 1183 1223 1257 1274 1344 1354 1394 1411 1434 1438 1461 1485 2590 2878 2903 2955 2983 3026 3060 3096 3116 3150", "to_the_nearest_spectators_Å": ["O20–H(l) 2.15", "H10–H(l) 2.15", "H12–H(l) 2.20"]}}, "notes": ["Ru(C2H5)Cp(CO)2* is bound differently on the clean face (Ru to 4 Ru; C to 1 Ru (×4); O to 1 Ru (×2); C to 3 Ru), so the two faces' values are of unlike states.", "The clean face's top is no saddle.", "In RPBE the reactant lies above the free molecule at this structure, so barriers and rates from that state mean little there."], "doubts": ["The barrier to getting through the layer from the gas has no estimate here, and may be what limits this step.", "Some of these results are doubtful; see the notes after them."], "notes_on_the_results": {"doubts": ["On a rigid slab the saddle has no imaginary mode, so its lowest one is left out of the rates."]}, "run_times": ["a search for a fragment's layers with the learned potential PET-MAD (219 atoms): 9,233 s on 16 vCPUs (Intel Xeon).", "anneals by molecular dynamics, and relaxations with a learned potential, and not DFT (149 atoms): 140 s on one shared H100.", "relaxations with a learned potential, and not DFT (149 atoms): 4 s on one shared H100.", "rev-vdW-DF2 relaxation of a slab in our DFT code, 4 runs (149 atoms): 444 to 847 s each on 16 vCPUs (AMD EPYC, Intel Xeon).", "rev-vdW-DF2 single point on a slab in our DFT code, with a search for lower electronic states, 3 runs (149 to 171 atoms): 68 to 942 s each on 16 vCPUs (AMD EPYC, Intel Xeon).", "a search for a fragment's poses with the learned potential PET-MAD (122 atoms): 2,779 s on 16 vCPUs (AMD EPYC).", "a search for a step's saddles with the learned potential PET-MAD, 5 runs (122 to 171 atoms): 4,143 to 16,633 s each on 16 vCPUs (AMD EPYC, Intel Xeon).", "a search for a fragment's poses among spectators with the learned potential PET-MAD (171 atoms): 3,021 s on 16 vCPUs (AMD EPYC).", "rev-vdW-DF2 search for a saddle and its ends in our DFT code, with the learned potential PET-MAD choosing the steps, 4 runs (171 atoms): 2,766 to 8,447 s each on 16 vCPUs (AMD EPYC, Intel Xeon).", "r²SCAN+rVV10 single point on a slab in our DFT code, with a search for lower electronic states, 2 runs (149 to 171 atoms): 371 to 407 s each on 16 vCPUs (AMD EPYC).", "optB88-vdW single point on a slab in our DFT code, with a search for lower electronic states, 2 runs (149 to 171 atoms): 80 to 304 s each on 16 vCPUs (AMD EPYC, Intel Xeon).", "RPBE single point on a slab in our DFT code, with a search for lower electronic states, 2 runs (149 to 171 atoms): 58 to 76 s each on 16 vCPUs (AMD EPYC).", "rev-vdW-DF2 force constants of an adsorbate by finite differences in our DFT code, 4 runs (171 atoms): 1,144 to 6,225 s each on 16 vCPUs (AMD EPYC, Intel Xeon)."]}